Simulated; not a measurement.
{"formula": "Ba2AlNbO6", "space_group": "Fm-3m", "property": "point defect", "of": {"defect": "Ba vacancy"}, "method": {"name": "r²SCAN supercell at one k-point, searched from several starting structures in PBEsol, corrected for its size, and set against HSE06's band edges", "program": "VASP 6.6.1, with our DFT code for the band edges and the permittivity, and pydefect 0.10.1 for the correction", "known_error": "This sort of defect wasn't checked systematically, but donors' levels deeper than 0.1 eV were 0.4 eV from measured ones on average, and anion vacancies' 0.6 eV, and localised holes were up to 0.8 eV too deep; formation energies were 0.5 eV off for Schottky and Frenkel pairs, nearly all in halides, and a like calculation of neutral oxygen vacancies was 0.8 eV off."}, "notes": ["At a charge of 0 or above, the vacancy's holes can bond the anions around it in many ways. So further starting structures brought those anions together, or moved one towards the empty site. The most promising new structures, if any, were also relaxed in r²SCAN, and count where it finds them clearly lower. A still lower one isn't ruled out.", "Only the nearest neighbours are listed, so longer bonds may be left out. In such a compound of Nb, HSE06's gap may be too wide as well as too narrow, and the levels' depths err with it. The edges' error also passes into the formation energies of charged states, and of those with a shallow or localised carrier.", "The remaining notes are on the crystal's structure and ground state.", "In a wide-gap oxide of Ti, V, Nb, Ta, Mo or W, the gap in r²SCAN is typically 0 to 15% below the measured edge of absorption, by our tests."], "caution": "Some of these results are doubtful; see the notes after them.", "structure": {"cell": {"a": 7.976}, "sites": [["Ba", "8c", 0.25, 0.25, 0.25], ["Al", "4a", 0, 0, 0], ["Nb", "4b", 0.5, 0.5, 0.5], ["O", "24e", 0.2476, 0, 0]], "relaxed_in": "r²SCAN", "starting_structure": "a calculated one from the Alexandria database"}, "values": {"host_band_gap_eV": 4.49, "stable_charges": [2, -1, -2], "further_charges_may_be_stable": true, "transition_levels": [{"charges": "+2/-1", "above_valence_band_eV": 0.51, "below_conduction_band_eV": 3.97}, {"charges": "-1/-2", "above_valence_band_eV": 0.59, "below_conduction_band_eV": 3.89, "kind": "hole localised at the defect"}], "formation_energy_with_fermi_level_at_valence_band_top_eV": {"+2": 4.08, "0": 5.5, "-1": 5.62, "-2": 6.21}, "formation_energy_with_fermi_level_in_mid_gap_eV": 1.72, "growth_for_these_energies": {"favours_the_defect": "most", "chemical_potentials_from_elements_at_0_K_eV": {"Ba": -4.75}, "in_equilibrium_with": ["the phases into which the crystal would decompose, in its place", "O₂ gas at 1000 K and 1 bar", "solid BaAl₂O₄ from the Materials Project", "solid Ba₅Nb₄O₁₅ from the Materials Project", "solid Ba₄AlNbO₈ (structure by analogy)"]}, "opposite_growth": {"chemical_potentials_from_elements_at_0_K_eV": {"Ba": -1.46}, "in_equilibrium_with": ["the phases into which the crystal would decompose, in its place", "solid BaAl₂O₄ from the Materials Project", "solid Ba₅Nb₄O₁₅ from the Materials Project", "solid Ba₄AlNbO₈ (structure by analogy)", "solid Ba₇Nb₆O₂₁ (structure by analogy)"], "adds_to_formation_energy_eV": 3.28}, "unpaired_electrons": {"+2": 0, "-1": 1, "-2": 0}, "capture_of_a_carrier": {"charge_before": -1, "captures": "electron", "zero_phonon_line_eV": 3.89, "relaxation_energy_eV": 1.04, "mean_phonon_energy_meV": 56, "huang_rhys_factor": 18.4, "classical_barrier_to_nonradiative_capture_eV": 1.95, "emission_peak_if_radiative_eV": 2.85, "emission_width_at_300_K_eV": 0.64}}, "ground_state": {"method": "r²SCAN", "program": "our DFT code", "energy_above_hull_meV_per_atom": 10, "magnetic_order": "none"}, "notes_on_the_results": {"notes": ["Charges from +2 to −2 were calculated, in a supercell of 60 atoms whose images lie 9.8 Å apart. There, at one mean-value k-point, away from Γ, VASP relaxed 22 defect structures with PBEsol, and then, with r²SCAN, the best at each charge that the defect held. A relaxation stops, often at its first step in the second functional, once it is predicted to gain under 4 meV more in the first or 8 meV in the second, and that gain is counted. One that runs out of steps may have up to 50 meV left. The size correction (after Kumagai and Oba) uses a static permittivity of 28.", "Aligned by the mean electrostatic potential, HSE06's valence-band top lies 0.78 eV below r²SCAN's, and its conduction-band bottom 0.31 eV above r²SCAN's, whose gap is 3.40 eV with the supercell's settings. Unless it is said below, a deep level stays put while those edges move, so its depth changes by that edge's shift.", "The level (+2/−1) is where those two charges cross, but the charge +1 may be stable between them, since its electron might trap itself in so polar a crystal, and no distortion that would trap it was calculated. Whatever that state's energy, the charges +2 and 0 cross 0.71 eV above the valence-band top and 3.78 eV below the conduction-band bottom. At the level (−1/−2) the hole is localised on a single O (one with 1 Al, 3 Ba and 1 Nb neighbours). Its energy is taken from the orbital that it empties, in the distorted cell with that orbital filled, since r²SCAN would spread it out, and moves with the valence-band top from r²SCAN to HSE06.", "At a charge of −2, its 12 nearest O (at first 2.82 Å away) move about 0.05 Å outwards. At a charge of +2, one O atom nearby moves 1.7 Å, and then has 1 O at 1.49 Å, while one other O atom moves 1.2 Å, and 4 atoms have between them formed 2 O–O bonds of 1.49 to 1.53 Å. At a charge of −1 the defect has the localised hole. 65% of its orbital is on one O. The O's bond to Al, of 1.93 Å, hardly changes, its bond to Nb, of 1.98 Å, lengthens by 0.22 Å, and its 3 bonds to Ba, of 2.80 Å, lengthen by between 0.00 and 0.09 Å.", "At a charge of 0 it or the atoms near it can rearrange, but the best such structure that was found misses being stable by 0.40 eV where it comes nearest: its 12 nearest O (at first 2.82 Å away) move by up to 0.2 Å outwards and 0.4 Å inwards, and two O have formed a bond of 1.56 Å.", "These energies put the crystal 10 meV per atom above its competing phases of other formulas, which is within the functional's error, so it is taken as level with them, which narrows the chemical potentials' range or fixes them.", "At a charge of −1 the defect can capture an electron from the conduction-band bottom, which frees 3.89 eV. The atoms then move, by 1.9 amu^½ Å in mass-weighted distance, and give 1.04 eV to phonons, so the emission peaks at 2.85 eV. Of that relaxation, 0.42 eV is the correction for the cell's size, mostly for the ions' polarisation beyond it. The motion and its forces are only those within the cell. By the forces that set off that motion, the phonons' mean energy is 56 meV, and so the Huang–Rhys factor is 18. That makes the band 0.57 eV wide at half its height in the cold, and 0.64 eV at 300 K. The two states' parabolas cross 2.0 eV up, which is the classical barrier to capture without light. Any error in HSE06's gap passes into these energies. Stiff modes rule the phonons' mean energy, so the Huang–Rhys factor is a lower bound. The electron is taken from its band's edge, though by this method it first traps itself in this crystal, by 0.45 eV, which would lower the zero-phonon line by as much. In our tests in GaN, this method's emission peaks were 0.15 to 0.9 eV too low.", "These further numbers aren't settled. By r²SCAN's own states, at +2, 0 and −2, without the trapped one, (+2/−2) lies 0.53 eV above the valence-band top. With a calculated band mass of 1.6 free-electron masses, a hydrogen-like model would bind the electron at a charge of +1 by roughly 0.11 eV.", "By this method a hole also traps itself in the perfect crystal, by 0.30 eV, so no more than the rest of its depth binds it to the defect.", "O₂ is taken as no richer than at 1000 K and 1 bar, and all else is at 0 K. With the Fermi level less than 1.38 eV below the conduction-band bottom its energy is below zero, so it would form until it had pushed the Fermi level back."]}, "run_times": {"this_property": ["Our DFT code, r²SCAN single point (10 atoms, 4×4×4 k-mesh): 4 s on 4 vCPUs (AMD EPYC).", "Our DFT code, HSE06 single point (10 atoms, 4×4×4 k-mesh): 10 s on 16 vCPUs (AMD EPYC).", "Our DFT code, r²SCAN single point with band energies (10 atoms, 5×5×5 k-mesh, bands at 4 k-points): 6 s on 4 vCPUs (AMD EPYC).", "Our DFT code, r²SCAN DFPT Γ-point phonons, permittivity and Born charges with their ground state (10 atoms, 4×4×4 k-mesh, further k-points of its own for the field's response): 22 s on 4 vCPUs (AMD EPYC).", "pydefect, finite-size charge corrections, 23 runs: 1 to 3 s each on 4 vCPUs (AMD EPYC), summing to 49 s.", "Its runs, timed or not, include those on the perfect crystal, and any on an element, but not those behind its hull of competing phases."]}}